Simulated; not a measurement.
{"formula": "Ca2(BO3)Cl", "space_group": "P2_1/c", "property": "elastic stiffness", "method": {"name": "r²SCAN, from the stresses under strains of about 1% with the atoms relaxed, at 0 K", "program": "dft", "known_error": "In our tests of r²SCAN on semiconductors and insulators without moments, the bulk modulus was typically 6% from the measured one (167 crystals), and the shear modulus 4%, mostly too high (57)."}, "notes": ["The constants are the independent ones, in Voigt's notation, with x along a and y in the plane of a and b.", "The first three moduli are a polycrystal's, as Hill's means of Reuss's and Voigt's bounds, and they give the sound speeds and the Debye temperature. The hydrostatic bulk modulus is a single crystal's, in the limit of zero pressure. The minimum conductivity is Cahill's estimate of what vibrations alone would carry in the same solid fully disordered, at high temperature, and isn't the crystal's.", "An elastically stable crystal can still have unstable vibrations.", "The remaining notes are on the crystal's structure and ground state.", "The gap in r²SCAN is typically 20 to 30% too narrow, by our tests."], "values": {"bulk_modulus_GPa": 69.0, "shear_modulus_GPa": 33.2, "young_modulus_GPa": 85.9, "poisson_ratio": 0.29, "elastically_stable": true, "elastic_constants_GPa": {"C11": 85.3, "C12": 49.2, "C13": 46.5, "C22": 141, "C23": 52.2, "C33": 116, "C44": 43.3, "C55": 24.4, "C66": 41.4, "C15": -1.7, "C25": 1.9, "C35": -5.3, "C46": -9.0}, "density_g_per_cm3": 2.78, "hydrostatic_bulk_modulus_GPa": 67.2, "bulk_modulus_bounds_GPa": [67.2, 70.8], "shear_modulus_bounds_GPa": [31.7, 34.7], "universal_anisotropy_index": 0.53, "bulk_over_shear_modulus": 2.08, "young_moduli_along_x_y_z_GPa": [59.8, 105, 83.6], "linear_compressibilities_along_x_y_z_per_TPa": [7.8, 2.76, 4.32], "longitudinal_sound_speed_km_per_s": 6.38, "transverse_sound_speed_km_per_s": 3.46, "mean_sound_speed_km_per_s": 3.86, "debye_temperature_K": 467, "minimum_lattice_thermal_conductivity_W_per_m_K": 1.2}, "structure": {"cell": {"a": 3.937, "b": 8.69, "c": 12.383, "beta": 100.43}, "sites": [["Ca", "4e", 0.1703, 0.1205, 0.1169], ["Ca", "4e", 0.2049, 0.6179, 0.1389], ["B", "4e", 0.2095, 0.1337, 0.8442], ["O", "4e", 0.0166, 0.1403, 0.9273], ["O", "4e", 0.2761, 0.2299, 0.2954], ["O", "4e", 0.3013, 0.5098, 0.3117], ["Cl", "4e", 0.3033, 0.6267, 0.9119]], "relaxed_in": "r²SCAN", "starting_structure": "a measured one from the Crystallography Open Database"}, "ground_state": {"method": "r²SCAN", "program": "dft", "energy_above_hull_meV_per_atom": 0, "magnetic_order": "none"}, "run_times": {"this_property": ["r²SCAN relaxation in a fixed cell for the elastic constants, 9 runs (28 atoms, 48 k-points): from 16 s (3 steps) to 47 s (5 steps) on 16 vCPUs (AMD EPYC), summing to 3.9 min."]}}